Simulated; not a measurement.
{"formula": "YV6Sn2Ge4", "space_group": "P6/mmm", "property": "plasma frequency and Fermi velocity", "method": {"name": "r²SCAN", "program": "The DFT code and BoltzTraP2 26.3.1", "known_error": "In our tests on 28 metals, its plasma frequencies missed the measured ones by 13% in the median and were mostly too high, most of all in the magnets Fe and FeSn, at 1.7 and 2.6 times the measured."}, "notes": ["BoltzTraP2 interpolated the bands from 488 irreducible k-points. The sums over the Fermi surface are at 300 K, without spin–orbit coupling. The plasma frequency is Drude's, unscreened. All electrons are taken to have one mean free path λ, which isn't calculated. Correlations that make electrons heavier are left out.", "The remaining notes are on the crystal's structure and ground state.", "r²SCAN puts grey tin, the reference for Sn, about 0.1 eV per atom too far below white tin, the metal (against the real difference in Mehl et al., arXiv:2010.07168). So a metal's formation energy can be about 0.1 eV too high for each Sn atom, as our fit to measured intermetallics also finds, with a wide scatter. That changes its energy above the hull only where elemental Sn is a competing phase."], "values": {"plasma_frequency_eV": 2.26, "rms_fermi_velocity_1e5_m_per_s": 3.51, "resistivity_times_mean_free_path_1e-16_ohm_m2": 35.1, "lowest_plasma_frequency_eV": 1.53, "highest_plasma_frequency_eV": 2.54, "resistivity_times_mean_free_path_along_best_axis_1e-16_ohm_m2": 28.2, "resistivity_times_mean_free_path_along_worst_axis_1e-16_ohm_m2": 67.8}, "structure": {"cell": {"a": 5.34, "c": 8.587}, "sites": [["Y", "1a", 0, 0, 0], ["V", "6i", 0.5, 0, 0.248], ["Sn", "2e", 0, 0, 0.3384], ["Ge", "2c", "1/3", "2/3", 0], ["Ge", "2d", "1/3", "2/3", 0.5]], "relaxed_in": "r²SCAN", "starting_structure": "a calculated one from the Open Quantum Materials Database"}, "ground_state": {"method": "r²SCAN", "program": "dft", "energy_above_hull_meV_per_atom": 69, "magnetic_order": "none"}, "notes_on_the_results": {"notes": ["The plasma frequency is 2.54 eV in the ab plane and 1.53 along c, with a root mean square of 2.26. On their own k-mesh, these sums have 0.26 states per eV and atom at the Fermi level.", "The resistivity times λ is 28.2 × 10⁻¹⁶ Ω m² in the ab plane and 67.8 along c, with a harmonic mean of 35.1."]}, "run_times": {"this_property": ["r²SCAN single point with band energies (13 atoms, 320 k-points, bands at 48 k-points): 29 s on 4 vCPUs (Intel Xeon).", "r²SCAN single point with band energies, 6 runs (13 atoms, 320 k-points): from 13 s (bands at 198 k-points) to 32 s (bands at 320 k-points) on 16 vCPUs, summing to 2.4 min.", "BoltzTraP2, band interpolation and Boltzmann transport, 4 runs (13 atoms): from 4 s (8 bands, 48 irreducible k-points) to 6 s (9 bands, 488 irreducible k-points) on 4 vCPUs (AMD EPYC), summing to 19 s.", "Together these used 42 vCPU-minutes."]}}